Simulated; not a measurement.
{"molecule": "YCp2(SiH3)", "what": "How bis(cyclopentadienyl)(silyl)yttrium ionises, takes up an electron and breaks into ions, in the gas", "formula": "C10H13SiY", "ligands": {"Cp": "cyclopentadienyl", "SiH3": "silyl"}, "about": "Each species is calculated as one molecule in vacuum, in its lowest form found. Molecules are chosen to fill series, and some have never been made.", "series": ["The ions of MCp2(SiH3), in the gas", "The ions of YCp2X, in the gas", "The ions of YCp₃₋ₙ(SiH3)ₙ, in the gas", "Ions by the loss of Cp from MCp2(SiH3), in the gas", "Ions by the loss of Cp from YCp2X, in the gas", "Ions by the loss of SiH3 from MCp2(SiH3), in the gas", "Ions by the loss of X from YCp2X, in the gas"], "method": {"program": "PySCF 2.15.1, with density fitting. Our own code converges most of its orbitals, by direct minimisation, moves the atoms, and does some of its sums in a faster order.", "structures": "Relaxed in ωB97X-D3(BJ) and def2-TZVP (def2-SVP on C and H past 12 atoms), with core potentials beyond Kr, and with diffuse s and p functions for an anion. Differences of its forces gave the harmonic vibrations. Hirshfeld's charges and spins rest on spherical, spin-restricted Hartree–Fock atoms in their ground configurations, with fractional fillings.", "search": "A neutral's shapes, conformers and spins were searched with the learned potential OrbMol-v2, and then with DFT. Each ion was relaxed in its likely spins, first in def2-SVP, from the neutral's structure, from forms that the potential proposed and, with up to 8 atoms, from stretched and bent ones. It's the lowest form that any start reached, even if its bonds changed. Other isomers weren't searched for, and may lie lower.", "energies": "Differences of single points on those structures, with all electrons and scalar relativity (X2C), in x2c-TZVPPall with diffuse s, p and d functions (on H, x2c-TZVPall with a diffuse s). Each electronic state is the lowest found in ωB97X-D3(BJ), and the other methods start from it. Open shells are unrestricted, and so is a singlet where that was found to lower it. The main method is ωB97M-V, whose VV10 term is added after convergence, and B2GP-PLYP is a double hybrid. Each species has the spin that is lowest in ωB97M-V, unless all three other functionals put another lower. PBE0, and r²SCAN more so, tend to spread a hole or an extra electron too widely, which makes such ions too stable. An anion counts only if it holds its electron, in ωB97M-V and at its own structure, since the energy of one that doesn't depends on the basis.", "shared_terms": "Every method's value includes the same spin–orbit shift, from two-component X2C with Boettger's screening, in a split-valence basis, with 30% exact and 70% non-collinear Slater exchange, whose spin part is scaled where a transition metal's spin would otherwise change. In tests that scaling itself lowered a state by up to 0.14 eV (2% of an ionisation energy), and which states had it isn't recorded. The shift can also miss much of a degenerate level's lowering, which matters most in small radicals of heavy metals. Adiabatic values and thresholds are for 0 K, with the same unscaled zero-point energies. Vertical ones have none. An affinity is positive where the anion lies below the neutral.", "neutrals_whose_search_was_refined_in_PBE0-D3(BJ)_in_dft": ["YCp2(SiH3)", "Cp", "YCp2", "SiH3"]}, "checks_against_measurements": ["On 24 measured vertical ionisation energies of transition metals' compounds (d⁰ and d¹⁰ halides and oxides, metallocenes and two carbonyls), ωB97M-V is off by a mean of 0.22 eV (2.3%), which passes the limit of 5% that was set beforehand, as do its trends. It had no case like this one, so this counts as unchecked.", "On 23 measured adiabatic ionisation energies of transition metals' compounds (small oxides, carbonyls, Cp compounds and three monofluorides), ωB97M-V is off by a mean of 0.22 eV (2.9%), which passes the limit of 5% that was set beforehand, as do its trends. It had no case like this one, so this counts as unchecked.", "On 36 measured adiabatic electron affinities of transition metals' compounds (mostly oxides and carbonyls, with only two halides), ωB97M-V is off by a mean of 0.20 eV (9.8%), which passes the limit of 12% that was set beforehand, as do its trends. It had no case like this one, so this counts as unchecked.", "On 14 measured vertical detachment energies (two thirds of them of metal halides' closed-shell anions), ωB97M-V is off by a mean of 0.13 eV (2.7%), but that is too few to judge. It gave no value for 1 more. Its mean signed error is -2.0%, and its largest is 0.22 eV. Its differences between related molecules are 17% off, and 5 of the 5 that are clearly not zero have the right sign. The other methods' mean errors are PBE0-D3(BJ) 11.1% on 14, r²SCAN-D4 15.0% on 14, B2GP-PLYP-D3(BJ) 5.4% on 14, CCSD(T) 1.2% on 14.", "On 16 measured thresholds of dissociative ionisation (of halomethanes, three hydrides and three carbonyls), ωB97M-V is off by a mean of 0.25 eV (2.1%), which passes the limit of 3% that was set beforehand, as do its trends. It had no case like this one, so this counts as unchecked.", "Vertical affinities and the other thresholds have no check of their own."], "check_of_the_search": "120 of these molecules, of up to 25 atoms, were drawn at random and calculated again from other starts, with twice the search. Of 63 main-group ones, 59 kept their ionisation energies and adiabatic affinity within 0.05 eV (about 0.5% of an ionisation energy), and in 1 a value changed by over 0.2 eV or only one search found the ion. Of 57 with a transition metal, 54 kept their ionisation energies and adiabatic affinity within 0.05 eV (about 0.5% of an ionisation energy), and in none a value changed by over 0.2 eV or only one search found the ion.", "check_in_a_second_code": "Psi4 1.11 repeated ωB97M-V's single points for 56 small molecules drawn at random, from its own first guess and with no search for the electronic state. Of 99 adiabatic ionisation energies and affinities, 88 agree within 0.02 eV (about 0.2% of an ionisation energy, or 1% of an affinity), and 9 differ by over 0.1 eV. In 8 of those Psi4's total energies are the higher, as they would be if it stopped in a higher state. The median difference is 0.3 meV. ", "doubts": ["Some of these results are doubtful; see the notes after them."], "ionisation": {"vertical_ionisation_energy": {"eV": {"ωB97M-V": 7.71, "PBE0-D3(BJ)": 7.5, "r²SCAN-D4": 7.44, "B2GP-PLYP-D3(BJ)": 7.55}, "agreement": "They agree on its sign, and span 0.27 eV (4% of ωB97M-V's).", "of_which_eV": {"spin–orbit": 0.0}}, "adiabatic_ionisation_energy": {"the_ion_is": "rearranged", "eV": {"ωB97M-V": 7.02, "PBE0-D3(BJ)": 6.86, "r²SCAN-D4": 6.8, "B2GP-PLYP-D3(BJ)": 6.89}, "agreement": "They agree on its sign, and span 0.22 eV (3% of ωB97M-V's).", "of_which_eV": {"zero-point": 0.04, "spin–orbit": 0.0}}, "the_ion's_relaxation_from_the_neutral's_structure_in_ωB97M-V_eV": -0.73, "the_orbital_that_is_emptied_in_ωB97M-V": {"percent_on": {"Si 3p": 62, "Y 4d": 10, "H 1s": 10, "Si 3s": 6, "Y 5s": 6}, "rms_radius_Å": 1.7, "without_that_electron_it_is_a": "doublet"}, "notes": ["YCp2(SiH3)⁺ has 1 new Y–H contact at a bonding distance (2.42 Å).", "A spectrum is unlikely to show the adiabatic value, since that form is so unlike the neutral, and a barrier may lie between them."]}, "attachment": {"vertical_electron_affinity": {"eV": {"ωB97M-V": 0.35, "PBE0-D3(BJ)": 0.47, "r²SCAN-D4": 0.58, "B2GP-PLYP-D3(BJ)": 0.41}, "agreement": "They agree on its sign, and span 0.23 eV (66% of ωB97M-V's).", "of_which_eV": {"spin–orbit": 0.0}}, "adiabatic_electron_affinity": {"eV": {"ωB97M-V": 0.51, "PBE0-D3(BJ)": 0.65, "r²SCAN-D4": 0.76, "B2GP-PLYP-D3(BJ)": 0.58}, "agreement": "They agree on its sign, and span 0.25 eV (49% of ωB97M-V's).", "of_which_eV": {"zero-point": 0.05, "spin–orbit": 0.0}}, "anion's_vertical_detachment_energy": {"eV": {"ωB97M-V": 0.56, "PBE0-D3(BJ)": 0.69, "r²SCAN-D4": 0.77, "B2GP-PLYP-D3(BJ)": 0.64}, "agreement": "They agree on its sign, and span 0.21 eV (37% of ωB97M-V's).", "of_which_eV": {"spin–orbit": 0.0}}, "the_ion's_relaxation_from_the_neutral's_structure_in_ωB97M-V_eV": -0.11, "the_extra_electron's_orbital_in_the_relaxed_anion_in_ωB97M-V": {"percent_on": {"Y 4d": 46, "Y 5s": 24, "C 2p": 11, "beyond the free atoms' filled and partly filled shells": 17}, "rms_radius_Å": 2.5, "without_that_electron_it_is_a": "singlet"}}, "breaking": {"a_threshold_is": "The least energy that an electron has to bring, for two parts at rest in their lowest forms. An ion can appear later than that, since no barrier or rate of breaking is calculated, and attachment happens only at the molecule's resonances, which aren't calculated either. A negative threshold means that the step gives out energy. To break a bond into neutrals or an ion pair, an electron usually has to excite the molecule first, which can take several eV more than the energy given. Only the breaks that are listed were calculated, and another, such as one within a ligand or the loss of H2 or HX, may need less.", "breaks": [{"parts": [{"species": "YCp(SiH3)", "name": "(cyclopentadienyl)(silyl)yttrium", "spins": {"YCp(SiH3)": "doublet", "YCp(SiH3)⁺": "singlet", "YCp(SiH3)⁻": "singlet"}, "in_ωB97M-V_eV": {"adiabatic ionisation energy": 5.44, "adiabatic electron affinity": 0.93}}, {"species": "Cp", "name": "cyclopentadienyl radical", "spins": {"Cp": "doublet", "Cp⁺": "triplet", "Cp⁻": "singlet"}, "in_ωB97M-V_eV": {"adiabatic ionisation energy": 8.32, "adiabatic electron affinity": 1.78}}], "thresholds": [{"bond dissociation energy at 0 K": "YCp2(SiH3) → YCp(SiH3) + Cp", "eV": {"ωB97M-V": 4.82, "PBE0-D3(BJ)": 4.62, "r²SCAN-D4": 4.52, "B2GP-PLYP-D3(BJ)": 4.91}, "agreement": "They agree on its sign, and span 0.39 eV (8% of ωB97M-V's).", "of_which_eV": {"zero-point": -0.16, "spin–orbit": 0.0}}, {"dissociative ionisation": "e⁻ + YCp2(SiH3) → YCp(SiH3)⁺ + Cp + 2 e⁻", "eV": {"ωB97M-V": 10.26, "PBE0-D3(BJ)": 10.1, "r²SCAN-D4": 10.04, "B2GP-PLYP-D3(BJ)": 10.39}, "agreement": "They agree on its sign, and span 0.35 eV (3% of ωB97M-V's).", "of_which_eV": {"zero-point": -0.13, "spin–orbit": 0.0}, "dissociation_energy_of_YCp2(SiH3)⁺_into_these_in_ωB97M-V_eV": 3.25}, {"dissociative ionisation": "e⁻ + YCp2(SiH3) → YCp(SiH3) + Cp⁺ + 2 e⁻", "eV": {"ωB97M-V": 13.14, "PBE0-D3(BJ)": 12.87, "r²SCAN-D4": 12.71, "B2GP-PLYP-D3(BJ)": 13.09}, "agreement": "They agree on its sign, and span 0.43 eV (3% of ωB97M-V's).", "of_which_eV": {"zero-point": -0.08, "spin–orbit": 0.0}, "dissociation_energy_of_YCp2(SiH3)⁺_into_these_in_ωB97M-V_eV": 6.13}, {"dissociative attachment": "e⁻ + YCp2(SiH3) → YCp(SiH3)⁻ + Cp", "eV": {"ωB97M-V": 3.89, "PBE0-D3(BJ)": 3.81, "r²SCAN-D4": 3.57, "B2GP-PLYP-D3(BJ)": 3.97}, "agreement": "They agree on its sign, and span 0.40 eV (10% of ωB97M-V's).", "of_which_eV": {"zero-point": -0.19, "spin–orbit": -0.01}, "dissociation_energy_of_YCp2(SiH3)⁻_into_these_in_ωB97M-V_eV": 4.4}, {"dissociative attachment": "e⁻ + YCp2(SiH3) → YCp(SiH3) + Cp⁻", "eV": {"ωB97M-V": 3.04, "PBE0-D3(BJ)": 2.89, "r²SCAN-D4": 2.83, "B2GP-PLYP-D3(BJ)": 3.07}, "agreement": "They agree on its sign, and span 0.24 eV (8% of ωB97M-V's).", "of_which_eV": {"zero-point": -0.16, "spin–orbit": 0.0}, "dissociation_energy_of_YCp2(SiH3)⁻_into_these_in_ωB97M-V_eV": 3.55}, {"ion pair": "e⁻ + YCp2(SiH3) → YCp(SiH3)⁺ + Cp⁻ + e⁻", "eV": {"ωB97M-V": 8.48, "PBE0-D3(BJ)": 8.37, "r²SCAN-D4": 8.36, "B2GP-PLYP-D3(BJ)": 8.55}, "agreement": "They agree on its sign, and span 0.19 eV (2% of ωB97M-V's).", "of_which_eV": {"zero-point": -0.13, "spin–orbit": 0.0}}]}, {"parts": [{"species": "YCp2", "name": "bis(cyclopentadienyl)yttrium", "spins": {"YCp2": "doublet", "YCp2⁺": "singlet", "YCp2⁻": "singlet"}, "in_ωB97M-V_eV": {"adiabatic ionisation energy": 4.67, "adiabatic electron affinity": 0.31}}, {"species": "SiH3", "name": "silyl radical", "spins": {"SiH3": "doublet", "SiH3⁺": "singlet", "SiH3⁻": "singlet"}, "in_ωB97M-V_eV": {"adiabatic ionisation energy": 7.97, "adiabatic electron affinity": 1.45}}], "thresholds": [{"bond dissociation energy at 0 K": "YCp2(SiH3) → YCp2 + SiH3", "eV": {"ωB97M-V": 2.92, "PBE0-D3(BJ)": 2.78, "r²SCAN-D4": 2.64, "B2GP-PLYP-D3(BJ)": 2.86}, "agreement": "They agree on its sign, and span 0.28 eV (10% of ωB97M-V's).", "of_which_eV": {"zero-point": -0.06, "spin–orbit": 0.0}}, {"dissociative ionisation": "e⁻ + YCp2(SiH3) → YCp2⁺ + SiH3 + 2 e⁻", "eV": {"ωB97M-V": 7.6, "PBE0-D3(BJ)": 7.49, "r²SCAN-D4": 7.43, "B2GP-PLYP-D3(BJ)": 7.58}, "agreement": "They agree on its sign, and span 0.17 eV (2% of ωB97M-V's).", "of_which_eV": {"zero-point": -0.04, "spin–orbit": 0.0}, "dissociation_energy_of_YCp2(SiH3)⁺_into_these_in_ωB97M-V_eV": 0.58}, {"dissociative ionisation": "e⁻ + YCp2(SiH3) → YCp2 + SiH3⁺ + 2 e⁻", "eV": {"ωB97M-V": 10.89, "PBE0-D3(BJ)": 11.0, "r²SCAN-D4": 10.98, "B2GP-PLYP-D3(BJ)": 10.88}, "agreement": "They agree on its sign, and span 0.12 eV (1% of ωB97M-V's).", "of_which_eV": {"zero-point": -0.03, "spin–orbit": 0.0}, "dissociation_energy_of_YCp2(SiH3)⁺_into_these_in_ωB97M-V_eV": 3.88}, {"dissociative attachment": "e⁻ + YCp2(SiH3) → YCp2⁻ + SiH3", "eV": {"ωB97M-V": 2.61, "PBE0-D3(BJ)": 2.39, "r²SCAN-D4": 2.17, "B2GP-PLYP-D3(BJ)": 2.54}, "agreement": "They agree on its sign, and span 0.44 eV (17% of ωB97M-V's).", "of_which_eV": {"zero-point": -0.11, "spin–orbit": -0.01}, "dissociation_energy_of_YCp2(SiH3)⁻_into_these_in_ωB97M-V_eV": 3.12}, {"dissociative attachment": "e⁻ + YCp2(SiH3) → YCp2 + SiH3⁻", "eV": {"ωB97M-V": 1.47, "PBE0-D3(BJ)": 1.46, "r²SCAN-D4": 1.37, "B2GP-PLYP-D3(BJ)": 1.62}, "agreement": "They agree on its sign, and span 0.25 eV (17% of ωB97M-V's).", "of_which_eV": {"zero-point": -0.11, "spin–orbit": 0.0}, "dissociation_energy_of_YCp2(SiH3)⁻_into_these_in_ωB97M-V_eV": 1.98}, {"ion pair": "e⁻ + YCp2(SiH3) → YCp2⁺ + SiH3⁻ + e⁻", "eV": {"ωB97M-V": 6.15, "PBE0-D3(BJ)": 6.18, "r²SCAN-D4": 6.16, "B2GP-PLYP-D3(BJ)": 6.34}, "agreement": "They agree on its sign, and span 0.19 eV (3% of ωB97M-V's).", "of_which_eV": {"zero-point": -0.09, "spin–orbit": 0.0}}]}], "notes": ["In ωB97M-V the lowest dissociative ionisation here is e⁻ + YCp2(SiH3) → YCp2⁺ + SiH3 + 2 e⁻, at 7.60 eV. It's the lowest in the other methods too.", "In ωB97M-V the lowest dissociative attachment here is e⁻ + YCp2(SiH3) → YCp2 + SiH3⁻, at 1.47 eV. It's the lowest in the other methods too."]}, "structures": [{"species": "YCp2(SiH3)", "spin": "singlet", "in_ωB97X-D3(BJ)": {"parts": [{"part": "Y", "count": 1, "Hirshfeld_charge_e": 0.56}, {"part": "Cp", "count": 2, "distances_Å": {"Y–C": [2.596, 2.597, 2.599, 2.603, 2.608]}, "Hirshfeld_charge_e": -0.1}, {"part": "SiH3", "count": 1, "distances_Å": {"Y–Si": 2.865}, "Hirshfeld_charge_e": -0.36}], "angles_degrees": {"Cp–Y–Cp": [138], "Cp–Y–Si": [108, 114]}, "zero_point_energy_eV": 5.234, "atoms_Å": "Y 0.000 0.000 0.000; C -1.419 -0.136 -2.184; C -0.158 0.395 -2.564; C -0.025 1.681 -1.978; C -1.203 1.944 -1.232; C -2.062 0.821 -1.360; H -1.824 -1.107 -2.470; H 0.571 -0.090 -3.217; H 0.823 2.356 -2.094; H -1.419 2.860 -0.679; H -3.052 0.712 -0.912; C 2.269 -0.335 1.226; C 2.290 0.988 0.711; C 1.307 1.741 1.405; C 0.681 0.882 2.344; C 1.275 -0.403 2.234; H 2.911 -1.159 0.909; H 2.959 1.368 -0.062; H 1.087 2.799 1.254; H -0.109 1.162 3.044; H 1.019 -1.284 2.824; Si -1.056 -2.575 0.682; H -1.792 -2.534 1.998; H -0.003 -3.621 0.938; H -2.027 -3.275 -0.228"}}, {"species": "YCp2(SiH3)⁺", "spin": "doublet", "⟨S²⟩_in_ωB97M-V": 0.75, "starts_relaxed": {"by the learned potential": 26, "by DFT": 3}, "in_ωB97X-D3(BJ)": {"parts": [{"part": "Y", "count": 1, "Hirshfeld_charge_e": 0.64, "Hirshfeld_spin": 0.15}, {"part": "Cp", "count": 1, "distances_Å": {"Y–C": [2.55, 2.558, 2.558, 2.573, 2.576]}, "Hirshfeld_charge_e": 0.04, "Hirshfeld_spin": 0.03}, {"part": "Cp", "count": 1, "distances_Å": {"Y–C": [2.548, 2.55, 2.569, 2.575, 2.581]}, "Hirshfeld_charge_e": 0.04, "Hirshfeld_spin": 0.04}, {"part": "SiH3", "count": 1, "distances_Å": {"Y–Si": 2.986}, "Hirshfeld_charge_e": 0.28, "Hirshfeld_spin": 0.78}], "angles_degrees": {"Cp–Y–Cp": [140], "Cp–Y–Si": [101, 105]}, "zero_point_energy_eV": 5.27, "atoms_Å": "Y 0.000 0.000 0.000; C -0.038 1.248 2.250; C 0.780 0.104 2.453; C -0.041 -1.051 2.332; C -1.366 -0.620 2.062; C -1.365 0.800 2.011; H 0.285 2.288 2.323; H 1.836 0.113 2.729; H 0.281 -2.085 2.467; H -2.238 -1.264 1.948; H -2.240 1.435 1.859; C -1.765 -1.071 -1.492; C -1.031 -0.204 -2.344; C 0.288 -0.715 -2.463; C 0.366 -1.908 -1.690; C -0.900 -2.124 -1.087; H -2.820 -0.973 -1.231; H -1.424 0.679 -2.854; H 1.079 -0.304 -3.094; H 1.226 -2.576 -1.621; H -1.174 -2.971 -0.456; Si 2.974 -0.128 -0.229; H 3.588 -0.595 -1.487; H 2.107 1.090 -0.486; H 3.892 0.124 0.899"}}, {"species": "YCp2(SiH3)⁻", "spin": "doublet", "⟨S²⟩_in_ωB97M-V": 0.75, "starts_relaxed": {"by the learned potential": 26, "by DFT": 3}, "in_ωB97X-D3(BJ)": {"parts": [{"part": "Y", "count": 1, "Hirshfeld_charge_e": 0.23, "Hirshfeld_spin": 0.69}, {"part": "Cp", "count": 1, "distances_Å": {"Y–C": [2.606, 2.615, 2.651, 2.654, 2.669]}, "Hirshfeld_charge_e": -0.38, "Hirshfeld_spin": 0.13}, {"part": "Cp", "count": 1, "distances_Å": {"Y–C": [2.615, 2.625, 2.645, 2.651, 2.656]}, "Hirshfeld_charge_e": -0.38, "Hirshfeld_spin": 0.13}, {"part": "SiH3", "count": 1, "distances_Å": {"Y–Si": 2.899}, "Hirshfeld_charge_e": -0.46, "Hirshfeld_spin": 0.04}], "angles_degrees": {"Cp–Y–Cp": [132], "Cp–Y–Si": [104, 105]}, "zero_point_energy_eV": 5.188, "atoms_Å": "Y 0.000 0.000 0.000; C -2.395 0.549 -0.996; C -1.616 0.176 -2.117; C -0.612 1.159 -2.308; C -0.765 2.140 -1.294; C -1.864 1.757 -0.475; H -3.236 -0.011 -0.586; H -1.746 -0.730 -2.712; H 0.148 1.152 -3.089; H -0.146 3.029 -1.162; H -2.245 2.304 0.389; C 1.752 1.621 1.068; C 0.625 1.663 1.933; C 0.517 0.403 2.569; C 1.572 -0.418 2.100; C 2.345 0.334 1.179; H 2.109 2.439 0.439; H -0.042 2.514 2.078; H -0.264 0.101 3.269; H 1.735 -1.462 2.373; H 3.230 -0.015 0.648; Si -1.657 -2.085 1.145; H -2.698 -1.474 2.073; H -1.071 -3.143 2.060; H -2.554 -2.931 0.262"}}], "notes_on_the_results": {"doubts": ["In ωB97M-V, YCp2⁻ is a mixture of spins (⟨S²⟩ is 0.22, against 0.00 for a pure singlet), and no energy is corrected for that."]}, "run_times": ["ωB97X-D3(BJ) relaxations of a neutral species, with its vibrations, and its single points in four functionals and with spin–orbit coupling, and its ions at that structure, its Hartree–Fock orbitals and its dipole in small fields, in PySCF, 2 runs (21 to 25 atoms): 1,751 to 2,002 s each on 16 vCPUs (AMD EPYC).", "search over the ions' shapes, conformers and spins, with the learned potential OrbMol-v2, 5 runs (4 to 25 atoms): 14 to 223 s each on 4 vCPUs (AMD EPYC).", "ωB97X-D3(BJ) relaxations of a cation, with its vibrations, and its single points in four functionals and with spin–orbit coupling, in PySCF, 2 runs (21 to 25 atoms): 705 to 2,739 s each on 16 vCPUs (AMD EPYC, Intel Xeon).", "ωB97X-D3(BJ) relaxations of an anion, with its vibrations, and its single points in four functionals and with spin–orbit coupling, in PySCF, 2 runs (21 to 25 atoms): 2,711 to 4,801 s each on 16 vCPUs (AMD EPYC, Intel Xeon).", "search over shapes, conformers and spins, with the learned potential OrbMol-v2 (15 atoms): 29 s on 4 vCPUs (AMD EPYC).", "ωB97X-D3(BJ) relaxations of a neutral species, with its vibrations, and its single points in four functionals and with spin–orbit coupling, and its ions at that structure, its Hartree–Fock orbitals and its dipole in small fields, in PySCF (15 atoms): 1,443 s on 8 vCPUs (AMD EPYC).", "ωB97X-D3(BJ) relaxations of a cation, with its vibrations, and its single points in four functionals and with spin–orbit coupling, in PySCF (15 atoms): 547 s on 8 vCPUs (AMD EPYC).", "ωB97X-D3(BJ) relaxations of an anion, with its vibrations, and its single points in four functionals and with spin–orbit coupling, in PySCF (15 atoms): 1,658 s on 8 vCPUs (AMD EPYC).", "ωB97X-D3(BJ) relaxations of a neutral species, with its vibrations, and its single points in four functionals and with spin–orbit coupling, and its ions at that structure, its Hartree–Fock orbitals and its dipole in small fields, in PySCF, 2 runs (4 to 10 atoms): 38 to 519 s each on 4 vCPUs (AMD EPYC, Intel Xeon).", "ωB97X-D3(BJ) relaxations of a cation, with its vibrations, and its single points in four functionals and with spin–orbit coupling, in PySCF, 2 runs (4 to 10 atoms): 35 to 537 s each on 4 vCPUs (AMD EPYC).", "ωB97X-D3(BJ) relaxations of an anion, with its vibrations, and its single points in four functionals and with spin–orbit coupling, in PySCF, 2 runs (4 to 10 atoms): 55 to 441 s each on 4 vCPUs (AMD EPYC)."]}